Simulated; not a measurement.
{"formula": "RbGaH2AsO4F3", "space_group": "C2/c", "property": "band gap", "method": {"name": "HSE06, without phonons or spin–orbit coupling, but for the values that name the coupling", "program": "dft"}, "notes": ["Coordinates of k are in the reciprocal axes of the conventional cell."], "structure": {"cell": {"a": 11.887, "b": 8.628, "c": 7.281, "beta": 120.76}, "sites": [["Rb", "4c", 0.25, 0.25, 0], ["Ga", "4a", 0, 0, 0], ["H", "8f", 0.2014, 0.4123, 0.4188], ["As", "4e", 0, 0.3022, 0.25], ["O", "8f", 0.0645, 0.2001, 0.132], ["O", "8f", 0.1214, 0.4236, 0.4286], ["F", "4e", 0, 0.9173, 0.25], ["F", "8f", 0.1735, 0.0661, 0.6095]], "relaxed_in": "r²SCAN", "starting_structure": "a calculated one from the Materials Cloud three-dimensional crystals database, as copied in the data set Massive Atomic Diversity"}, "values": {"band_gap_eV": 6.6, "gap_type": "indirect", "valence_top_at": "zone-boundary point k = (0.5, 0.5, 0)", "conduction_bottom_at": "Γ", "least_direct_gap_eV": 6.69, "least_direct_gap_at": "Γ", "band_gap_with_spin_orbit_eV": 6.6}, "ground_state": {"method": "r²SCAN", "program": "dft", "energy_above_hull_meV_per_atom": 0, "band_gap_eV": 5.3, "magnetic_order": "none"}, "notes_on_the_results": {"notes": ["Spin–orbit coupling doesn't change the gap in r²SCAN on this structure, and so is taken not to change HSE06's."], "on_the_method": {"known_error": "In our tests on 19 crystals other than halides to which it gave over 6 eV, HSE06 missed the measured gap, mostly an edge of absorption, by 0.65 eV on average, and was usually too narrow."}}, "run_times": {"this_property": ["HSE06 single point with band energies (24 atoms, 18 k-points, bands at 4 k-points): 21 s on 16 vCPUs (AMD EPYC).", "r²SCAN+SOC single point with band energies (24 atoms, 36 k-points, with a search for the band edges over many further k-points): 20 s on 16 vCPUs (AMD EPYC).", "Together these used 11 vCPU-minutes.", "Of these, the runs added for a study of the band edges with spin–orbit coupling (methods run: r²SCAN+SOC) used 5.3 vCPU-minutes.", "A calculation may also rest on runs that weren't added for it."]}}